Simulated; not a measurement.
{"formula": "AcIO5", "space_group": "C2/c", "property": "spin–orbit splittings at the band edges", "method": {"name": "r²SCAN with spin–orbit coupling", "program": "dft", "known_error": "In our tests on 11 semiconductors with no atom heavier than tellurium, r²SCAN's split-off energies were typically 5% under the measured ones (in Carrier and Wei, arXiv:cond-mat/0403409), while its gaps are usually too narrow, and its spin splittings have had only one test against measurement (Sakano et al., arXiv:1205.3005)."}, "notes": ["The bands, and so the gap, were made self-consistent with spin–orbit coupling, with no atom moved.", "The crystal has an inversion, which with time reversal keeps every level twofold, so no band's spins are split.", "Coordinates of k are in the reciprocal axes of the conventional cell.", "The remaining notes are on the crystal's structure and ground state.", "The gap in r²SCAN is typically 20 to 30% too narrow, by our tests."], "values": {"r²SCAN_gap_without_the_coupling_eV": 2.01, "r²SCAN_gap_with_the_coupling_eV": 2.03, "valence_top_at": "Γ", "conduction_bottom_at": "zone-boundary point k = (1, 0, 0)", "valence_spin_splitting_meV": 0, "valence_spin_splitting_coefficient_α_eV_Å": 0, "conduction_spin_splitting_meV": 0, "conduction_spin_splitting_coefficient_α_eV_Å": 0}, "structure": {"cell": {"a": 9.34, "b": 6.847, "c": 7.834, "beta": 114.96}, "sites": [["Ac", "4e", 0, 0.4607, 0.25], ["I", "4a", 0, 0, 0], ["O", "4e", 0, 0.0704, 0.25], ["O", "8f", 0.0087, 0.2701, 0.9713], ["O", "8f", 0.214, 0.012, 0.6094]], "relaxed_in": "r²SCAN", "starting_structure": "a calculated one from the Alexandria database"}, "ground_state": {"method": "r²SCAN", "program": "dft", "energy_above_hull_meV_per_atom": 48, "magnetic_order": "none"}, "notes_on_the_results": {"notes": ["Without the coupling, the valence edge at Γ has three levels within 294 meV. With it, the second pair of levels there lies 179 meV lower than the first, and the third 292 meV lower. The closest fit to one threefold level has a split-off energy of 11 meV. That doesn't count as a value, since unrelated levels can fit so small an energy by chance.", "Without the coupling, the conduction edge isn't a threefold level that lies clear of the other bands, so it gets no split-off energy."]}, "run_times": {"this_property": ["r²SCAN+SOC single point with band energies (14 atoms, 45 k-points, with a search for the band edges over many further k-points): 5.9 min on 16 vCPUs (Intel Xeon)."]}}